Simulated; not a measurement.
{"formula": "MnSeO3", "space_group": "P2_1/c", "property": "electric field gradients and quadrupole couplings", "method": {"name": "r²SCAN+U (U = 1.7 eV on Mn)", "program": "dft", "known_error": "In our tests on 74 crystals, none a known magnet or with a U, 83 quadrupole couplings lay typically 10% from the measured ones, but small ones can be far off, and in four salts with nearly degenerate d orbitals Fe's Mössbauer splittings were mostly 1.6 to 3 times too large."}, "notes": ["The gradients are for atoms at rest. Vzz is the tensor's principal value of largest size. A coupling is the size of eQVzz/h, for the isotope's tabulated quadrupole moment Q (Stone, IAEA, INDC(NDS)-0833, 2021). A site's number counts its element's sites in the structure's order.", "The gradients are those of the magnetic state, whose order, uneven filling of the orbitals or slight distortion can give a site a gradient or an asymmetry that the structure's symmetry forbids. Where it makes a site's atoms differ, the largest is given. An NQR line leaves out the hyperfine field of that order, which would split it.", "The remaining notes are on the crystal's structure and ground state.", "In our tests on oxides of divalent Mn or Ni, the gap in r²SCAN with a U was mostly too narrow, by up to 1.8 eV.", "r²SCAN+U can choose the wrong magnetic order, or give one to a crystal that really has none."], "values": {"sites": {"Mn1": {"Vzz_1e21_V_per_m2": 2.64, "asymmetry": 0.72, "Vzz_axis": "at 79° to its shortest bond (to O)", "isotope": "55Mn", "quadrupole_coupling_size_MHz": 21.1, "highest_NQR_line_MHz": 5.83}, "Mn2": {"Vzz_1e21_V_per_m2": 5.02, "asymmetry": 0.68, "Vzz_axis": "at 86° to its shortest bond (to O)", "isotope": "55Mn", "quadrupole_coupling_size_MHz": 40.1, "highest_NQR_line_MHz": 11.2}, "Se1": {"Vzz_1e21_V_per_m2": -34.8, "asymmetry": 0.01}, "Se2": {"Vzz_1e21_V_per_m2": -35.0, "asymmetry": 0.15}, "O1": {"Vzz_1e21_V_per_m2": 13.6, "asymmetry": 0.21, "isotope": "17O", "quadrupole_coupling_size_MHz": 8.42, "highest_NQR_line_MHz": 2.5}, "O2": {"Vzz_1e21_V_per_m2": 13.9, "asymmetry": 0.25, "isotope": "17O", "quadrupole_coupling_size_MHz": 8.61, "highest_NQR_line_MHz": 2.55}, "O3": {"Vzz_1e21_V_per_m2": 14.3, "asymmetry": 0.26, "isotope": "17O", "quadrupole_coupling_size_MHz": 8.82, "highest_NQR_line_MHz": 2.61}, "O4": {"Vzz_1e21_V_per_m2": 13.6, "asymmetry": 0.13, "isotope": "17O", "quadrupole_coupling_size_MHz": 8.43, "highest_NQR_line_MHz": 2.52}, "O5": {"Vzz_1e21_V_per_m2": 13.5, "asymmetry": 0.4, "isotope": "17O", "quadrupole_coupling_size_MHz": 8.36, "highest_NQR_line_MHz": 2.44}, "O6": {"Vzz_1e21_V_per_m2": 13.4, "asymmetry": 0.38, "isotope": "17O", "quadrupole_coupling_size_MHz": 8.31, "highest_NQR_line_MHz": 2.43}}}, "structure": {"cell": {"a": 8.057, "b": 8.353, "c": 10.51, "beta": 125.01}, "sites": [["Mn", "4e", 0.0253, 0.204, 0.0147], ["Mn", "4e", 0.3034, 0.1196, 0.8761], ["Se", "4e", 0.1383, 0.5031, 0.8314], ["Se", "4e", 0.4331, 0.6302, 0.21], ["O", "4e", 0.0287, 0.5119, 0.369], ["O", "4e", 0.0304, 0.0889, 0.641], ["O", "4e", 0.144, 0.1855, 0.3959], ["O", "4e", 0.2887, 0.705, 0.6555], ["O", "4e", 0.3381, 0.2096, 0.2337], ["O", "4e", 0.4719, 0.5849, 0.3845]], "relaxed_in": "r²SCAN+U (U = 1.7 eV on Mn)", "starting_structure": "a measured one from the Crystallography Open Database"}, "ground_state": {"method": "r²SCAN+U", "program": "dft", "energy_above_hull_meV_per_atom": 0, "magnetic_order": "antiferromagnetic"}, "notes_on_the_results": {"notes": ["By Löwdin's projections, Mn1's d orbitals hold 5.20 electrons, and dxy + dx²−y² − (dxz + dyz)/2 − dz² is +0.01, with z along the axis of Vzz; Mn2's d orbitals hold 5.20 electrons, and dxy + dx²−y² − (dxz + dyz)/2 − dz² is +0.02, with z along the axis of Vzz. These counts move charge from anions to cations, so they compare only between sites with like neighbours, and to about 0.03 electron. A positive imbalance makes Vzz more positive, but uneven p orbitals, which aren't counted, often outweigh it."]}, "run_times": {"this_property": ["r²SCAN+U single point with electric field gradients (40 atoms, 72 k-points, spin-polarised): 2.7 min on 16 vCPUs (AMD EPYC).", "r²SCAN+U single point (40 atoms, 72 k-points, spin-polarised): 2.0 min on 16 vCPUs (AMD EPYC).", "Together these used 77 vCPU-minutes."]}}